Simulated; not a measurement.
{"formula": "SeS2", "space_group": "P1", "property": "phonon spectrum", "method": {"name": "harmonic phonons by finite displacements in r²SCAN+rVV10", "program": "Our DFT code for the forces and phonopy 4.13 for the interpolation, with our own scripts for the force constants and sums", "known_error": "In our tests of r²SCAN, 11 of 136 crystals with a measured structure had an imaginary mode, and in 7 crystals whose lowest mode was at 20i to 73i cm⁻¹, VASP's lay within 9 cm⁻¹ of it."}, "notes": ["The force constants are from frozen waves at 12 distinct wavevectors, on a superlattice that is at least 12 Å across.", "The LO–TO splitting is from Born charges and ε∞ found by perturbation theory in our DFT code with r²SCAN.", "The zone's boundary is listed only where a wave doubles the cell.", "The dispersion's lines are in the reciprocal axes of the conventional cell, and run from Γ up to the wave that doubles the primitive cell. A point with * is interpolated, which is least sure for the lowest branches, and can make a real mode imaginary. At ζ = 0 the longitudinal modes have their shift for that direction.", "A negative frequency is an imaginary one.", "Wavevectors q are in the reciprocal axes of the conventional cell.", "The remaining notes are on the crystal's structure and ground state.", "The gap in r²SCAN+rVV10 is typically 20 to 30% too narrow, by our tests."], "caution": "Some of these results are doubtful; see the notes after them.", "values": {"has_imaginary_modes": true, "most_imaginary_frequency_cm-1": -32, "most_imaginary_at": "q = (1/2, 0, 0)", "highest_frequency_cm-1": 463, "optical_frequencies_at_gamma_cm-1": [33, 64, 80, 98, 112, 171, 182, 207, 250, 261, 347, 349, 399, 454, 461], "frequencies_at_zone_boundary_cm-1": {"q = (1/2, 0, 0)": [-32, 25, 47, 53, 63, 81, 94, 114, 166, 175, 201, 248, 259, 347, 356, 393, 457, 462], "q = (1/2, 1/2, 0)": [-30, 19, 44, 51, 64, 80, 96, 111, 166, 177, 201, 251, 258, 346, 355, 393, 459, 463], "q = (0, 1/2, 1/2)": [-7, 33, 53, 58, 66, 77, 115, 129, 154, 163, 209, 235, 271, 341, 357, 394, 459, 462], "q = (1/2, 0, 1/2)": [10, 33, 41, 59, 60, 68, 109, 122, 155, 169, 205, 230, 270, 346, 356, 394, 457, 462], "q = (1/2, 1/2, 1/2)": [16, 31, 38, 48, 58, 69, 112, 124, 154, 168, 207, 230, 267, 346, 357, 394, 461, 461], "q = (0, 0, 1/2)": [22, 33, 40, 52, 68, 75, 114, 133, 152, 169, 207, 229, 275, 341, 354, 395, 456, 461], "q = (0, 1/2, 0)": [23, 36, 42, 49, 65, 83, 98, 105, 170, 181, 206, 250, 260, 348, 349, 399, 457, 462]}, "dispersion_cm-1": {"(ζ, 0, 0)": {"ζ = 0": [0, 0, 0, 33, 64, 80, 98, 112, 171, 182, 207, 250, 262, 347, 350, 399, 454, 461], "ζ = 1/8*": [10, 16, 20, 36, 64, 79, 96, 113, 170, 180, 206, 250, 261, 346, 351, 398, 455, 461], "ζ = 1/4": [-7, 24, 32, 49, 63, 78, 92, 113, 169, 177, 204, 249, 260, 346, 353, 396, 456, 462], "ζ = 3/8*": [-27, 27, 42, 56, 60, 80, 93, 114, 168, 175, 202, 248, 259, 347, 355, 394, 456, 462], "ζ = 1/2": [-32, 25, 47, 53, 63, 81, 94, 114, 166, 175, 201, 248, 259, 347, 356, 393, 457, 462]}, "(0, ζ, 0)": {"ζ = 0": [0, 0, 0, 33, 64, 80, 100, 112, 171, 181, 209, 250, 261, 347, 350, 399, 454, 461], "ζ = 1/8*": [11, 13, 19, 36, 65, 79, 99, 111, 171, 181, 209, 250, 261, 347, 350, 399, 455, 461], "ζ = 1/4*": [19, 24, 32, 45, 65, 78, 98, 109, 170, 181, 208, 250, 260, 348, 349, 399, 456, 462], "ζ = 3/8*": [22, 33, 39, 50, 65, 80, 98, 107, 170, 181, 207, 250, 260, 348, 349, 399, 457, 462], "ζ = 1/2": [23, 36, 42, 49, 65, 83, 98, 105, 170, 181, 206, 250, 260, 348, 349, 399, 457, 462]}, "(0, 0, ζ)": {"ζ = 0": [0, 0, 0, 33, 64, 80, 98, 112, 171, 181, 207, 250, 261, 347, 350, 399, 454, 461], "ζ = 1/8*": [11, 12, 19, 35, 62, 81, 100, 114, 169, 180, 207, 245, 265, 346, 351, 398, 455, 461], "ζ = 1/4*": [19, 22, 32, 43, 58, 83, 104, 120, 163, 177, 207, 237, 270, 343, 352, 397, 455, 461], "ζ = 3/8*": [21, 30, 38, 53, 59, 80, 110, 128, 156, 172, 207, 231, 274, 342, 353, 395, 456, 461], "ζ = 1/2": [22, 33, 40, 52, 68, 75, 114, 133, 152, 169, 207, 229, 275, 341, 354, 395, 456, 461]}}, "density_of_states": {"bin_width_cm-1": 25, "percent_of_modes": [5, 11, 12, 5, 8, 1, 9, 2, 6, 5, 6, 0, 0, 6, 5, 6, 0, 0, 11], "percent_imaginary": 1.8}, "mean_frequency_cm-1": null, "zero_point_energy_meV_per_atom": null, "vibrational_entropy_J_per_K_mol_atoms": null, "isochoric_heat_capacity_J_per_K_mol_atoms": null}, "structure": {"cell": {"a": 4.532, "b": 6.285, "c": 6.257, "alpha": 78.89, "beta": 88.56, "gamma": 69.65}, "sites": [["Se", "1a", 0, 0, 0], ["Se", "1a", 0.0176, 0.0066, 0.3744], ["S", "1a", 0.1636, 0.3077, 0.3815], ["S", "1a", 0.5703, 0.2996, 0.8747], ["S", "1a", 0.7155, 0.5695, 0.7451], ["S", "1a", 0.752, 0.5701, 0.4123]], "relaxed_in": "r²SCAN+rVV10", "starting_structure": "a calculated one from the Alexandria database"}, "ground_state": {"method": "r²SCAN+rVV10", "program": "our DFT code", "energy_above_hull_meV_per_atom": 45, "magnetic_order": "none"}, "notes_on_the_results": {"notes": ["There are imaginary modes at 5 of the 12 wavevectors that were calculated. The lowest calculated mode is 32i cm⁻¹ at q = (1/2, 0, 0). It has 60% of its kinetic energy on S and 40% on Se. S moves furthest. So the crystal would distort at 0 K, unless zero-point motion prevents it. Heat can make such a structure stable, which harmonic phonons can't show.", "The optical frequencies at Γ are without the shift of the longitudinal modes, which takes none above the highest.", "The sums over the modes don't count as values, since they need every mode to be real. With every imaginary mode, which is 1.8% of all, taken as a real one of the same size, the sums over the zone give a mean frequency of 198 cm⁻¹, a zero-point energy of 36.8 meV per atom, and at 298 K an entropy of 37.2 and a heat capacity of 22.4 J/(K·mol of atoms). The lowest gap in the spectrum runs from 133 to 152 cm⁻¹."]}, "run_times": {"this_property": ["Our DFT code, r²SCAN+rVV10 single point, 37 runs (6 atoms, 192 k-points): 18 to 28 s each on 4 vCPUs (AMD EPYC), summing to 13 min.", "Our DFT code, r²SCAN+rVV10 single point, 126 runs (12 atoms, 96 k-points): 10 to 24 s each on 16 vCPUs, summing to 30 min.", "Our DFT code, r²SCAN+rVV10 single point, 72 runs (24 atoms, 48 k-points): 18 to 42 s each on 16 vCPUs, summing to 27 min.", "Our DFT code, r²SCAN DFPT permittivity and Born charges with their ground state (6 atoms, 96 k-points, further k-points of its own for the field's response): 19 s on 16 vCPUs (AMD EPYC).", "phonopy, phonon spectrum and thermal properties from given force constants (6 atoms): 3 s on 4 vCPUs (AMD EPYC).", "phonopy, phonon density of states from given force constants (6 atoms): 3 s on 4 vCPUs (AMD EPYC).", "phonopy, phonon dispersion from given force constants (6 atoms): 1 s on 4 vCPUs (AMD EPYC).", "Together these used 16 vCPU-hours."]}}